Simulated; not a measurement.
{"formula": "K2SO4", "space_group": "Pnma", "property": "band gap under pressure", "method": {"name": "r²SCAN, from cells of slightly less and more volume with the shape and atoms relaxed, at 0 K", "program": "dft", "known_error": "In our tests of r²SCAN on nine mostly stiff crystals without moments, the gap's dE/d ln V was on average 1.0 eV from the measured one and its dE/dP 7 meV per GPa, though a soft crystal's error per GPa can be many times that."}, "notes": ["The remaining notes are on the crystal's structure and ground state.", "The gap in r²SCAN is typically 20 to 30% too narrow, by our tests."], "caution": "The crystal's structure or ground state is in some doubt; see the notes after the results.", "values": {"gap_slope_with_pressure_meV_per_GPa": 174, "gap_slope_with_log_volume_eV": -6.0, "least_direct_gap_slope_with_log_volume_eV": -6.0, "hydrostatic_bulk_modulus_GPa": 34.5}, "structure": {"cell": {"a": 7.459, "b": 5.74, "c": 10.038}, "sites": [["K", "4c", 0.0115, 0.25, 0.2013], ["K", "4c", 0.3295, 0.25, 0.9105], ["S", "4c", 0.2672, 0.25, 0.58], ["O", "4c", 0.2013, 0.25, 0.4399], ["O", "4c", 0.4652, 0.25, 0.5834], ["O", "8d", 0.1976, 0.0388, 0.6482]], "relaxed_in": "r²SCAN", "starting_structure": "a measured one from the Crystallography Open Database"}, "ground_state": {"method": "r²SCAN", "program": "dft", "energy_above_hull_meV_per_atom": 0, "band_gap_eV": 6.29, "magnetic_order": "none"}, "notes_on_the_results": {"notes": ["With 2% less and more volume (steps of 0.02 in ln V), and the shape and atoms relaxed, the pressure changes by +0.73 and −0.65 GPa, which is a bulk modulus of 34.5 GPa. Each 1% of volume changes a by 0.29%, b by 0.37% and c by 0.34%.", "The r²SCAN gap changes by +121 meV when squeezed and by −119 meV when stretched, so dE/d ln V is −6.00 eV and dE/dP is 173.9 meV per GPa.", "The gap stays direct, so the least direct gap has nearly the same slope.", "The remaining notes are on the crystal's structure and ground state.", "Learned potentials relaxed some other structures of this formula and put them higher, and DFT didn't calculate them, so one may still be lower."]}, "run_times": {"this_property": ["r²SCAN relaxation in a fixed cell, 8 runs (28 atoms, 90 k-points): from 14 s (2 steps) to 28 s (5 steps) on 16 vCPUs (AMD EPYC), summing to 2.6 min.", "r²SCAN single point with band energies, 3 runs (28 atoms, 24 k-points, bands at 52 k-points): 15 to 18 s each on 16 vCPUs (AMD EPYC), summing to 50 s.", "Together these used 55 vCPU-minutes."]}}